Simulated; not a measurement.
{"series": "XPS lines: the vacancy at site 196 in a stack of amorphous HfO₂ on amorphous SiO₂, and in stacks of the same bonding, by the share of Zr among Hf and Zr", "what_changes": "the share of Zr among Hf and Zr. The atom with the hole differs too, as each member says", "about": "These values are gathered from the members' own records, and the series may have further members that aren't given here. A pair of members is compared in the methods that have both. The methods disagree on it if two put it in opposite orders, each by more than any stated margin, and it's otherwise too close to tell if one is within that margin. Signs are counted likewise. A percentage is null where the mean size is within the margin. Agreement between methods doesn't show that they're right.", "quantities": [{"quantity": "the change that the defect makes in an atom's O 1s binding energy, in eV, with the defect in charge +2", "methods_and_checks": [{"for": ["0%: a vacancy of O (built at O196), 3.1 Å into the amorphous SiO₂ from interface 1: O180, 3.7 Å from the defect's centre, with bonds to two Si and one Hf"], "about": "XPS binding energies by ΔSCF in VASP 6.6.1, with plane waves to 420 eV and PAW potentials, in the screened hybrid HSE06, the meta-GGA r²SCAN and the GGA PBEsol, each self-consistent. A binding energy is the total energy with one core electron taken from one atom, less the ground state's, with the atoms held. The valence electrons relax about the hole. The hole is spherical and has no spin, and the other core electrons are frozen, so there are no multiplets, spin–orbit splittings, satellites or widths. The structures were relaxed beforehand in our DFT code's HSE06. The runs have the one k-point (¼, ¼, ¼). The electron leaves the cell, and the hole's periodic images are removed by this study's own solution of Komsa and Pasquarello's model, with the layers' calculated optical permittivities. That leaves a lone hole at its nearest interface, with the thick layer on each side going on for ever, and with any layer of under 8.5 Å between them as it is. No layer has free carriers. The defect has the lowest form that a search found near its site, from starts that were built by rule or proposed by learned potentials. It's named as it was built, and its bonds show what it became. Only a few of the added and near atoms have a hole. Most near ones were picked for a bond to an added atom or for the largest change of their potential in our DFT code, so they aren't typical. Each charge has the spin that a search for lower electronic states found in our DFT code, and keeps it with the hole. Of the charges that stayed at the defect, those given are up to three that HSE06 has lowest as the Fermi level crosses the gap of amorphous HfO₂, with the one at its top, and the neutral one of a bare O vacancy. None under −4 was tried, and those over +4 only for some impurities and added protons. The defect's own images are removed by that model too, with static permittivities, and its cell is lined up with the clean stack at the far atoms. Each binding energy is calculated as a difference from the same line in a gas, and put on an absolute scale by the measured O 1s at 539.9 eV in H₂O (as given in Huang, J. Chem. Theory Comput., 20, 7990, 2024). A shift uses no measured value. The valence edge of amorphous HfO₂ is its bulk's, at the layer's middle in the clean stack, in each functional's own bands, and a crystal's includes spin–orbit coupling. Its distance from this cell's last filled level is our DFT code's, with r²SCAN's for PBEsol. A measurement from the Fermi level is higher by that level's height over the edge. Against measurements, this study's HSE06 values (r²SCAN's at metals) were off on average by 0.32 eV (28.4%) in 55 shifts of atoms at interfaces or defects (with the right sign in 50 of the 51 of 0.3 eV or more), 0.33 eV (12.1%) in 16 shifts between layers (with the right sign in 16 of the 16 of 0.3 eV or more) and 0.42 eV (42% of a typical shift of 1 eV) in 38 lines counted from another element's or from a metal's Fermi level. Our marks are 25% with nine right signs in ten for each of the first two groups, and 0.5 eV for the third. By those, the first misses. Without GeO₂'s values, whose miss led us to change Ge's PAW file, the first group was 0.29 eV (26.6%) off, and the first misses. 49 more measured values have no calculated one. A measured peak's assignment to a bonding is itself often inferred, and some were measured on another shell, as Ga's and Ge's 3d. Of the shifts in the first two groups, O's 12 were 0.50 eV (32.1%) off. As a test of the frozen core, HSE06's shifts between gas molecules were set against all-electron ΔSCF in PySCF: O 1s was, on average over 15 shifts, 0.02 eV (1%) off. Each value is one atom's, in one small model, and atoms of one bonding differ by a few tenths of an eV in a glass. The core is frozen but for the hole."}, {"for": ["100%: a vacancy of O (built at O196), 3.1 Å into the amorphous SiO₂ from interface 1: O180, 3.8 Å from the defect's centre, with bonds to two Si and one Zr"], "about": "XPS binding energies by ΔSCF in VASP 6.6.1, with plane waves to 420 eV and PAW potentials, in the screened hybrid HSE06, the meta-GGA r²SCAN and the GGA PBEsol, each self-consistent. A binding energy is the total energy with one core electron taken from one atom, less the ground state's, with the atoms held. The valence electrons relax about the hole. The hole is spherical and has no spin, and the other core electrons are frozen, so there are no multiplets, spin–orbit splittings, satellites or widths. The structures were relaxed beforehand in our DFT code's HSE06. The runs have the one k-point (¼, ¼, ¼). The electron leaves the cell, and the hole's periodic images are removed by this study's own solution of Komsa and Pasquarello's model, with the layers' calculated optical permittivities. That leaves a lone hole at its nearest interface, with the thick layer on each side going on for ever, and with any layer of under 8.5 Å between them as it is. No layer has free carriers. The defect has the lowest form that a search found near its site, from starts that were built by rule or proposed by learned potentials. It's named as it was built, and its bonds show what it became. Only a few of the added and near atoms have a hole. Most near ones were picked for a bond to an added atom or for the largest change of their potential in our DFT code, so they aren't typical. Each charge has the spin that a search for lower electronic states found in our DFT code, and keeps it with the hole. Of the charges that stayed at the defect, those given are up to three that HSE06 has lowest as the Fermi level crosses the gap of amorphous ZrO₂, with the one at its top, and the neutral one of a bare O vacancy. None under −4 was tried, and those over +4 only for some impurities and added protons. The defect's own images are removed by that model too, with static permittivities, and its cell is lined up with the clean stack at the far atoms. Each binding energy is calculated as a difference from the same line in a gas, and put on an absolute scale by the measured O 1s at 539.9 eV in H₂O (as given in Huang, J. Chem. Theory Comput., 20, 7990, 2024). A shift uses no measured value. The valence edge of amorphous ZrO₂ is its bulk's, at the layer's middle in the clean stack, in each functional's own bands, and a crystal's includes spin–orbit coupling. Its distance from this cell's last filled level is our DFT code's, with r²SCAN's for PBEsol. A measurement from the Fermi level is higher by that level's height over the edge. Against measurements, this study's HSE06 values (r²SCAN's at metals) were off on average by 0.32 eV (28.4%) in 55 shifts of atoms at interfaces or defects (with the right sign in 50 of the 51 of 0.3 eV or more), 0.33 eV (12.1%) in 16 shifts between layers (with the right sign in 16 of the 16 of 0.3 eV or more) and 0.42 eV (42% of a typical shift of 1 eV) in 38 lines counted from another element's or from a metal's Fermi level. Our marks are 25% with nine right signs in ten for each of the first two groups, and 0.5 eV for the third. By those, the first misses. Without GeO₂'s values, whose miss led us to change Ge's PAW file, the first group was 0.29 eV (26.6%) off, and the first misses. 49 more measured values have no calculated one. A measured peak's assignment to a bonding is itself often inferred, and some were measured on another shell, as Ga's and Ge's 3d. Of the shifts in the first two groups, O's 12 were 0.50 eV (32.1%) off. As a test of the frozen core, HSE06's shifts between gas molecules were set against all-electron ΔSCF in PySCF: O 1s was, on average over 15 shifts, 0.02 eV (1%) off. Each value is one atom's, in one small model, and atoms of one bonding differ by a few tenths of an eV in a glass. The core is frozen but for the hole."}, {"for": ["50%: a vacancy of O (built at O196), 3.1 Å into the amorphous SiO₂ from interface 1: O180, 3.7 Å from the defect's centre, with bonds to two Si and one Zr"], "about": "XPS binding energies by ΔSCF in VASP 6.6.1, with plane waves to 420 eV and PAW potentials, in the screened hybrid HSE06, the meta-GGA r²SCAN and the GGA PBEsol, each self-consistent. A binding energy is the total energy with one core electron taken from one atom, less the ground state's, with the atoms held. The valence electrons relax about the hole. The hole is spherical and has no spin, and the other core electrons are frozen, so there are no multiplets, spin–orbit splittings, satellites or widths. The structures were relaxed beforehand in our DFT code's HSE06. The runs have the one k-point (¼, ¼, ¼). The electron leaves the cell, and the hole's periodic images are removed by this study's own solution of Komsa and Pasquarello's model, with the layers' calculated optical permittivities. That leaves a lone hole at its nearest interface, with the thick layer on each side going on for ever, and with any layer of under 8.5 Å between them as it is. No layer has free carriers. The defect has the lowest form that a search found near its site, from starts that were built by rule or proposed by learned potentials. It's named as it was built, and its bonds show what it became. Only a few of the added and near atoms have a hole. Most near ones were picked for a bond to an added atom or for the largest change of their potential in our DFT code, so they aren't typical. Each charge has the spin that a search for lower electronic states found in our DFT code, and keeps it with the hole. Of the charges that stayed at the defect, those given are up to three that HSE06 has lowest as the Fermi level crosses the gap of amorphous Hf₀.₅Zr₀.₅O₂, with the one at its top, and the neutral one of a bare O vacancy. None under −4 was tried, and those over +4 only for some impurities and added protons. The defect's own images are removed by that model too, with static permittivities, and its cell is lined up with the clean stack at the far atoms. Each binding energy is calculated as a difference from the same line in a gas, and put on an absolute scale by the measured O 1s at 539.9 eV in H₂O (as given in Huang, J. Chem. Theory Comput., 20, 7990, 2024). A shift uses no measured value. The valence edge of amorphous Hf₀.₅Zr₀.₅O₂ is its bulk's, at the layer's middle in the clean stack, in each functional's own bands, and a crystal's includes spin–orbit coupling. Its distance from this cell's last filled level is our DFT code's, with r²SCAN's for PBEsol. A measurement from the Fermi level is higher by that level's height over the edge. Against measurements, this study's HSE06 values (r²SCAN's at metals) were off on average by 0.32 eV (28.4%) in 55 shifts of atoms at interfaces or defects (with the right sign in 50 of the 51 of 0.3 eV or more), 0.33 eV (12.1%) in 16 shifts between layers (with the right sign in 16 of the 16 of 0.3 eV or more) and 0.42 eV (42% of a typical shift of 1 eV) in 38 lines counted from another element's or from a metal's Fermi level. Our marks are 25% with nine right signs in ten for each of the first two groups, and 0.5 eV for the third. By those, the first misses. Without GeO₂'s values, whose miss led us to change Ge's PAW file, the first group was 0.29 eV (26.6%) off, and the first misses. 49 more measured values have no calculated one. A measured peak's assignment to a bonding is itself often inferred, and some were measured on another shell, as Ga's and Ge's 3d. Of the shifts in the first two groups, O's 12 were 0.50 eV (32.1%) off. As a test of the frozen core, HSE06's shifts between gas molecules were set against all-electron ΔSCF in PySCF: O 1s was, on average over 15 shifts, 0.02 eV (1%) off. Each value is one atom's, in one small model, and atoms of one bonding differ by a few tenths of an eV in a glass. The core is frozen but for the hole."}], "members": [{"member": "0%: a vacancy of O (built at O196), 3.1 Å into the amorphous SiO₂ from interface 1: O180, 3.7 Å from the defect's centre, with bonds to two Si and one Hf", "note": "With the defect in charge +2, 7 bonds beyond the defect's own atoms have formed or broken, so the changes include a rearrangement of the stack.", "HSE06": 1.83, "r²SCAN": 1.81, "PBEsol": 1.68}, {"member": "100%: a vacancy of O (built at O196), 3.1 Å into the amorphous SiO₂ from interface 1: O180, 3.8 Å from the defect's centre, with bonds to two Si and one Zr", "HSE06": 1.91, "r²SCAN": 1.9, "PBEsol": 1.75}, {"member": "50%: a vacancy of O (built at O196), 3.1 Å into the amorphous SiO₂ from interface 1: O180, 3.7 Å from the defect's centre, with bonds to two Si and one Zr", "note": "With the defect in charge +2, 6 bonds beyond the defect's own atoms have formed or broken, so the changes include a rearrangement of the stack."}]}, {"quantity": "the change that the defect makes in an atom's O 1s binding energy, in eV, with the defect in charge 0", "methods_and_checks": [{"for": ["0%: a vacancy of O (built at O196), 3.1 Å into the amorphous SiO₂ from interface 1: O180, 4.5 Å from the defect's centre, with bonds to two Hf and one Si"], "about": "XPS binding energies by ΔSCF in VASP 6.6.1, with plane waves to 420 eV and PAW potentials, in the screened hybrid HSE06, the meta-GGA r²SCAN and the GGA PBEsol, each self-consistent. A binding energy is the total energy with one core electron taken from one atom, less the ground state's, with the atoms held. The valence electrons relax about the hole. The hole is spherical and has no spin, and the other core electrons are frozen, so there are no multiplets, spin–orbit splittings, satellites or widths. The structures were relaxed beforehand in our DFT code's HSE06. The runs have the one k-point (¼, ¼, ¼). The electron leaves the cell, and the hole's periodic images are removed by this study's own solution of Komsa and Pasquarello's model, with the layers' calculated optical permittivities. That leaves a lone hole at its nearest interface, with the thick layer on each side going on for ever, and with any layer of under 8.5 Å between them as it is. No layer has free carriers. The defect has the lowest form that a search found near its site, from starts that were built by rule or proposed by learned potentials. It's named as it was built, and its bonds show what it became. Only a few of the added and near atoms have a hole. Most near ones were picked for a bond to an added atom or for the largest change of their potential in our DFT code, so they aren't typical. Each charge has the spin that a search for lower electronic states found in our DFT code, and keeps it with the hole. Of the charges that stayed at the defect, those given are up to three that HSE06 has lowest as the Fermi level crosses the gap of amorphous HfO₂, with the one at its top, and the neutral one of a bare O vacancy. None under −4 was tried, and those over +4 only for some impurities and added protons. The defect's own images are removed by that model too, with static permittivities, and its cell is lined up with the clean stack at the far atoms. Each binding energy is calculated as a difference from the same line in a gas, and put on an absolute scale by the measured O 1s at 539.9 eV in H₂O (as given in Huang, J. Chem. Theory Comput., 20, 7990, 2024). A shift uses no measured value. The valence edge of amorphous HfO₂ is its bulk's, at the layer's middle in the clean stack, in each functional's own bands, and a crystal's includes spin–orbit coupling. Its distance from this cell's last filled level is our DFT code's, with r²SCAN's for PBEsol. A measurement from the Fermi level is higher by that level's height over the edge. Against measurements, this study's HSE06 values (r²SCAN's at metals) were off on average by 0.32 eV (28.4%) in 55 shifts of atoms at interfaces or defects (with the right sign in 50 of the 51 of 0.3 eV or more), 0.33 eV (12.1%) in 16 shifts between layers (with the right sign in 16 of the 16 of 0.3 eV or more) and 0.42 eV (42% of a typical shift of 1 eV) in 38 lines counted from another element's or from a metal's Fermi level. Our marks are 25% with nine right signs in ten for each of the first two groups, and 0.5 eV for the third. By those, the first misses. Without GeO₂'s values, whose miss led us to change Ge's PAW file, the first group was 0.29 eV (26.6%) off, and the first misses. 49 more measured values have no calculated one. A measured peak's assignment to a bonding is itself often inferred, and some were measured on another shell, as Ga's and Ge's 3d. Of the shifts in the first two groups, O's 12 were 0.50 eV (32.1%) off. As a test of the frozen core, HSE06's shifts between gas molecules were set against all-electron ΔSCF in PySCF: O 1s was, on average over 15 shifts, 0.02 eV (1%) off. Each value is one atom's, in one small model, and atoms of one bonding differ by a few tenths of an eV in a glass. The core is frozen but for the hole."}, {"for": ["100%: a vacancy of O (built at O196), 3.1 Å into the amorphous SiO₂ from interface 1: O180, 4.5 Å from the defect's centre, with bonds to two Zr and one Si"], "about": "XPS binding energies by ΔSCF in VASP 6.6.1, with plane waves to 420 eV and PAW potentials, in the screened hybrid HSE06, the meta-GGA r²SCAN and the GGA PBEsol, each self-consistent. A binding energy is the total energy with one core electron taken from one atom, less the ground state's, with the atoms held. The valence electrons relax about the hole. The hole is spherical and has no spin, and the other core electrons are frozen, so there are no multiplets, spin–orbit splittings, satellites or widths. The structures were relaxed beforehand in our DFT code's HSE06. The runs have the one k-point (¼, ¼, ¼). The electron leaves the cell, and the hole's periodic images are removed by this study's own solution of Komsa and Pasquarello's model, with the layers' calculated optical permittivities. That leaves a lone hole at its nearest interface, with the thick layer on each side going on for ever, and with any layer of under 8.5 Å between them as it is. No layer has free carriers. The defect has the lowest form that a search found near its site, from starts that were built by rule or proposed by learned potentials. It's named as it was built, and its bonds show what it became. Only a few of the added and near atoms have a hole. Most near ones were picked for a bond to an added atom or for the largest change of their potential in our DFT code, so they aren't typical. Each charge has the spin that a search for lower electronic states found in our DFT code, and keeps it with the hole. Of the charges that stayed at the defect, those given are up to three that HSE06 has lowest as the Fermi level crosses the gap of amorphous ZrO₂, with the one at its top, and the neutral one of a bare O vacancy. None under −4 was tried, and those over +4 only for some impurities and added protons. The defect's own images are removed by that model too, with static permittivities, and its cell is lined up with the clean stack at the far atoms. Each binding energy is calculated as a difference from the same line in a gas, and put on an absolute scale by the measured O 1s at 539.9 eV in H₂O (as given in Huang, J. Chem. Theory Comput., 20, 7990, 2024). A shift uses no measured value. The valence edge of amorphous ZrO₂ is its bulk's, at the layer's middle in the clean stack, in each functional's own bands, and a crystal's includes spin–orbit coupling. Its distance from this cell's last filled level is our DFT code's, with r²SCAN's for PBEsol. A measurement from the Fermi level is higher by that level's height over the edge. Against measurements, this study's HSE06 values (r²SCAN's at metals) were off on average by 0.32 eV (28.4%) in 55 shifts of atoms at interfaces or defects (with the right sign in 50 of the 51 of 0.3 eV or more), 0.33 eV (12.1%) in 16 shifts between layers (with the right sign in 16 of the 16 of 0.3 eV or more) and 0.42 eV (42% of a typical shift of 1 eV) in 38 lines counted from another element's or from a metal's Fermi level. Our marks are 25% with nine right signs in ten for each of the first two groups, and 0.5 eV for the third. By those, the first misses. Without GeO₂'s values, whose miss led us to change Ge's PAW file, the first group was 0.29 eV (26.6%) off, and the first misses. 49 more measured values have no calculated one. A measured peak's assignment to a bonding is itself often inferred, and some were measured on another shell, as Ga's and Ge's 3d. Of the shifts in the first two groups, O's 12 were 0.50 eV (32.1%) off. As a test of the frozen core, HSE06's shifts between gas molecules were set against all-electron ΔSCF in PySCF: O 1s was, on average over 15 shifts, 0.02 eV (1%) off. Each value is one atom's, in one small model, and atoms of one bonding differ by a few tenths of an eV in a glass. The core is frozen but for the hole."}, {"for": ["50%: a vacancy of O (built at O196), 3.1 Å into the amorphous SiO₂ from interface 1: O180, 4.5 Å from the defect's centre, with bonds to one Hf, one Si and one Zr"], "about": "XPS binding energies by ΔSCF in VASP 6.6.1, with plane waves to 420 eV and PAW potentials, in the screened hybrid HSE06, the meta-GGA r²SCAN and the GGA PBEsol, each self-consistent. A binding energy is the total energy with one core electron taken from one atom, less the ground state's, with the atoms held. The valence electrons relax about the hole. The hole is spherical and has no spin, and the other core electrons are frozen, so there are no multiplets, spin–orbit splittings, satellites or widths. The structures were relaxed beforehand in our DFT code's HSE06. The runs have the one k-point (¼, ¼, ¼). The electron leaves the cell, and the hole's periodic images are removed by this study's own solution of Komsa and Pasquarello's model, with the layers' calculated optical permittivities. That leaves a lone hole at its nearest interface, with the thick layer on each side going on for ever, and with any layer of under 8.5 Å between them as it is. No layer has free carriers. The defect has the lowest form that a search found near its site, from starts that were built by rule or proposed by learned potentials. It's named as it was built, and its bonds show what it became. Only a few of the added and near atoms have a hole. Most near ones were picked for a bond to an added atom or for the largest change of their potential in our DFT code, so they aren't typical. Each charge has the spin that a search for lower electronic states found in our DFT code, and keeps it with the hole. Of the charges that stayed at the defect, those given are up to three that HSE06 has lowest as the Fermi level crosses the gap of amorphous Hf₀.₅Zr₀.₅O₂, with the one at its top, and the neutral one of a bare O vacancy. None under −4 was tried, and those over +4 only for some impurities and added protons. The defect's own images are removed by that model too, with static permittivities, and its cell is lined up with the clean stack at the far atoms. Each binding energy is calculated as a difference from the same line in a gas, and put on an absolute scale by the measured O 1s at 539.9 eV in H₂O (as given in Huang, J. Chem. Theory Comput., 20, 7990, 2024). A shift uses no measured value. The valence edge of amorphous Hf₀.₅Zr₀.₅O₂ is its bulk's, at the layer's middle in the clean stack, in each functional's own bands, and a crystal's includes spin–orbit coupling. Its distance from this cell's last filled level is our DFT code's, with r²SCAN's for PBEsol. A measurement from the Fermi level is higher by that level's height over the edge. Against measurements, this study's HSE06 values (r²SCAN's at metals) were off on average by 0.32 eV (28.4%) in 55 shifts of atoms at interfaces or defects (with the right sign in 50 of the 51 of 0.3 eV or more), 0.33 eV (12.1%) in 16 shifts between layers (with the right sign in 16 of the 16 of 0.3 eV or more) and 0.42 eV (42% of a typical shift of 1 eV) in 38 lines counted from another element's or from a metal's Fermi level. Our marks are 25% with nine right signs in ten for each of the first two groups, and 0.5 eV for the third. By those, the first misses. Without GeO₂'s values, whose miss led us to change Ge's PAW file, the first group was 0.29 eV (26.6%) off, and the first misses. 49 more measured values have no calculated one. A measured peak's assignment to a bonding is itself often inferred, and some were measured on another shell, as Ga's and Ge's 3d. Of the shifts in the first two groups, O's 12 were 0.50 eV (32.1%) off. As a test of the frozen core, HSE06's shifts between gas molecules were set against all-electron ΔSCF in PySCF: O 1s was, on average over 15 shifts, 0.02 eV (1%) off. Each value is one atom's, in one small model, and atoms of one bonding differ by a few tenths of an eV in a glass. The core is frozen but for the hole."}], "members": [{"member": "0%: a vacancy of O (built at O196), 3.1 Å into the amorphous SiO₂ from interface 1: O180, 4.5 Å from the defect's centre, with bonds to two Hf and one Si", "HSE06": -0.04, "r²SCAN": -0.03, "PBEsol": -0.03}, {"member": "100%: a vacancy of O (built at O196), 3.1 Å into the amorphous SiO₂ from interface 1: O180, 4.5 Å from the defect's centre, with bonds to two Zr and one Si", "HSE06": -0.04, "r²SCAN": -0.03, "PBEsol": -0.03}, {"member": "50%: a vacancy of O (built at O196), 3.1 Å into the amorphous SiO₂ from interface 1: O180, 4.5 Å from the defect's centre, with bonds to one Hf, one Si and one Zr", "HSE06": -0.03, "r²SCAN": -0.02, "PBEsol": -0.02}], "agreement": {"margin": 0.1, "all methods": {"on_each_member's_sign": {"agree": 0, "disagree": 0, "too_close_to_tell": 3}, "on_each_pair's_order": {"agree": 0, "disagree": 0, "too_close_to_tell": 3}}, "r²SCAN against HSE06": {"on_each_member's_sign": {"agree": 0, "disagree": 0, "too_close_to_tell": 3}, "on_each_pair's_order": {"agree": 0, "disagree": 0, "too_close_to_tell": 3}, "mean_difference": 0.01, "mean_absolute_difference_as_percent_of_the_mean_size": null, "mean_absolute_difference_in_changes_between_members_as_percent_of_their_mean_size": null}, "PBEsol against HSE06": {"on_each_member's_sign": {"agree": 0, "disagree": 0, "too_close_to_tell": 3}, "on_each_pair's_order": {"agree": 0, "disagree": 0, "too_close_to_tell": 3}, "mean_difference": 0.01, "mean_absolute_difference_as_percent_of_the_mean_size": null, "mean_absolute_difference_in_changes_between_members_as_percent_of_their_mean_size": null}}}, {"quantity": "the change that the defect makes in an atom's Si 2p binding energy, in eV, with the defect in charge 0", "methods_and_checks": [{"for": ["0%: a vacancy of O (built at O196), 3.1 Å into the amorphous SiO₂ from interface 1: Si134, 1.4 Å from the defect's centre, with bonds to three O and one Si", "0%: a vacancy of O (built at O196), 3.1 Å into the amorphous SiO₂ from interface 1: Si155, 1.4 Å from the defect's centre, with bonds to three O and one Si"], "about": "XPS binding energies by ΔSCF in VASP 6.6.1, with plane waves to 420 eV and PAW potentials, in the screened hybrid HSE06, the meta-GGA r²SCAN and the GGA PBEsol, each self-consistent. A binding energy is the total energy with one core electron taken from one atom, less the ground state's, with the atoms held. The valence electrons relax about the hole. The hole is spherical and has no spin, and the other core electrons are frozen, so there are no multiplets, spin–orbit splittings, satellites or widths. The structures were relaxed beforehand in our DFT code's HSE06. The runs have the one k-point (¼, ¼, ¼). The electron leaves the cell, and the hole's periodic images are removed by this study's own solution of Komsa and Pasquarello's model, with the layers' calculated optical permittivities. That leaves a lone hole at its nearest interface, with the thick layer on each side going on for ever, and with any layer of under 8.5 Å between them as it is. No layer has free carriers. The defect has the lowest form that a search found near its site, from starts that were built by rule or proposed by learned potentials. It's named as it was built, and its bonds show what it became. Only a few of the added and near atoms have a hole. Most near ones were picked for a bond to an added atom or for the largest change of their potential in our DFT code, so they aren't typical. Each charge has the spin that a search for lower electronic states found in our DFT code, and keeps it with the hole. Of the charges that stayed at the defect, those given are up to three that HSE06 has lowest as the Fermi level crosses the gap of amorphous HfO₂, with the one at its top, and the neutral one of a bare O vacancy. None under −4 was tried, and those over +4 only for some impurities and added protons. The defect's own images are removed by that model too, with static permittivities, and its cell is lined up with the clean stack at the far atoms. Each binding energy is calculated as a difference from the same line in a gas, and put on an absolute scale by the measured Si 2p at 107.3 eV in SiH₄ (as given in Ozaki, arXiv:1607.05544, 2016). A shift uses no measured value. The valence edge of amorphous HfO₂ is its bulk's, at the layer's middle in the clean stack, in each functional's own bands, and a crystal's includes spin–orbit coupling. Its distance from this cell's last filled level is our DFT code's, with r²SCAN's for PBEsol. A measurement from the Fermi level is higher by that level's height over the edge. Against measurements, this study's HSE06 values (r²SCAN's at metals) were off on average by 0.32 eV (28.4%) in 55 shifts of atoms at interfaces or defects (with the right sign in 50 of the 51 of 0.3 eV or more), 0.33 eV (12.1%) in 16 shifts between layers (with the right sign in 16 of the 16 of 0.3 eV or more) and 0.42 eV (42% of a typical shift of 1 eV) in 38 lines counted from another element's or from a metal's Fermi level. Our marks are 25% with nine right signs in ten for each of the first two groups, and 0.5 eV for the third. By those, the first misses. Without GeO₂'s values, whose miss led us to change Ge's PAW file, the first group was 0.29 eV (26.6%) off, and the first misses. 49 more measured values have no calculated one. A measured peak's assignment to a bonding is itself often inferred, and some were measured on another shell, as Ga's and Ge's 3d. Of the shifts in the first two groups, Si's 36 were 0.20 eV (10.8%) off. As a test of the frozen core, HSE06's shifts between gas molecules were set against all-electron ΔSCF in PySCF: Si 2p was, on average over 5 shifts, 0.26 eV (12%) too large. Each value is one atom's, in one small model, and atoms of one bonding differ by a few tenths of an eV in a glass. The core is frozen but for the hole."}, {"for": ["100%: a vacancy of O (built at O196), 3.1 Å into the amorphous SiO₂ from interface 1: Si134, 1.4 Å from the defect's centre, with bonds to three O and one Si", "100%: a vacancy of O (built at O196), 3.1 Å into the amorphous SiO₂ from interface 1: Si155, 1.4 Å from the defect's centre, with bonds to three O and one Si"], "about": "XPS binding energies by ΔSCF in VASP 6.6.1, with plane waves to 420 eV and PAW potentials, in the screened hybrid HSE06, the meta-GGA r²SCAN and the GGA PBEsol, each self-consistent. A binding energy is the total energy with one core electron taken from one atom, less the ground state's, with the atoms held. The valence electrons relax about the hole. The hole is spherical and has no spin, and the other core electrons are frozen, so there are no multiplets, spin–orbit splittings, satellites or widths. The structures were relaxed beforehand in our DFT code's HSE06. The runs have the one k-point (¼, ¼, ¼). The electron leaves the cell, and the hole's periodic images are removed by this study's own solution of Komsa and Pasquarello's model, with the layers' calculated optical permittivities. That leaves a lone hole at its nearest interface, with the thick layer on each side going on for ever, and with any layer of under 8.5 Å between them as it is. No layer has free carriers. The defect has the lowest form that a search found near its site, from starts that were built by rule or proposed by learned potentials. It's named as it was built, and its bonds show what it became. Only a few of the added and near atoms have a hole. Most near ones were picked for a bond to an added atom or for the largest change of their potential in our DFT code, so they aren't typical. Each charge has the spin that a search for lower electronic states found in our DFT code, and keeps it with the hole. Of the charges that stayed at the defect, those given are up to three that HSE06 has lowest as the Fermi level crosses the gap of amorphous ZrO₂, with the one at its top, and the neutral one of a bare O vacancy. None under −4 was tried, and those over +4 only for some impurities and added protons. The defect's own images are removed by that model too, with static permittivities, and its cell is lined up with the clean stack at the far atoms. Each binding energy is calculated as a difference from the same line in a gas, and put on an absolute scale by the measured Si 2p at 107.3 eV in SiH₄ (as given in Ozaki, arXiv:1607.05544, 2016). A shift uses no measured value. The valence edge of amorphous ZrO₂ is its bulk's, at the layer's middle in the clean stack, in each functional's own bands, and a crystal's includes spin–orbit coupling. Its distance from this cell's last filled level is our DFT code's, with r²SCAN's for PBEsol. A measurement from the Fermi level is higher by that level's height over the edge. Against measurements, this study's HSE06 values (r²SCAN's at metals) were off on average by 0.32 eV (28.4%) in 55 shifts of atoms at interfaces or defects (with the right sign in 50 of the 51 of 0.3 eV or more), 0.33 eV (12.1%) in 16 shifts between layers (with the right sign in 16 of the 16 of 0.3 eV or more) and 0.42 eV (42% of a typical shift of 1 eV) in 38 lines counted from another element's or from a metal's Fermi level. Our marks are 25% with nine right signs in ten for each of the first two groups, and 0.5 eV for the third. By those, the first misses. Without GeO₂'s values, whose miss led us to change Ge's PAW file, the first group was 0.29 eV (26.6%) off, and the first misses. 49 more measured values have no calculated one. A measured peak's assignment to a bonding is itself often inferred, and some were measured on another shell, as Ga's and Ge's 3d. Of the shifts in the first two groups, Si's 36 were 0.20 eV (10.8%) off. As a test of the frozen core, HSE06's shifts between gas molecules were set against all-electron ΔSCF in PySCF: Si 2p was, on average over 5 shifts, 0.26 eV (12%) too large. Each value is one atom's, in one small model, and atoms of one bonding differ by a few tenths of an eV in a glass. The core is frozen but for the hole."}, {"for": ["50%: a vacancy of O (built at O196), 3.1 Å into the amorphous SiO₂ from interface 1: Si134, 1.4 Å from the defect's centre, with bonds to three O and one Si", "50%: a vacancy of O (built at O196), 3.1 Å into the amorphous SiO₂ from interface 1: Si155, 1.4 Å from the defect's centre, with bonds to three O and one Si"], "about": "XPS binding energies by ΔSCF in VASP 6.6.1, with plane waves to 420 eV and PAW potentials, in the screened hybrid HSE06, the meta-GGA r²SCAN and the GGA PBEsol, each self-consistent. A binding energy is the total energy with one core electron taken from one atom, less the ground state's, with the atoms held. The valence electrons relax about the hole. The hole is spherical and has no spin, and the other core electrons are frozen, so there are no multiplets, spin–orbit splittings, satellites or widths. The structures were relaxed beforehand in our DFT code's HSE06. The runs have the one k-point (¼, ¼, ¼). The electron leaves the cell, and the hole's periodic images are removed by this study's own solution of Komsa and Pasquarello's model, with the layers' calculated optical permittivities. That leaves a lone hole at its nearest interface, with the thick layer on each side going on for ever, and with any layer of under 8.5 Å between them as it is. No layer has free carriers. The defect has the lowest form that a search found near its site, from starts that were built by rule or proposed by learned potentials. It's named as it was built, and its bonds show what it became. Only a few of the added and near atoms have a hole. Most near ones were picked for a bond to an added atom or for the largest change of their potential in our DFT code, so they aren't typical. Each charge has the spin that a search for lower electronic states found in our DFT code, and keeps it with the hole. Of the charges that stayed at the defect, those given are up to three that HSE06 has lowest as the Fermi level crosses the gap of amorphous Hf₀.₅Zr₀.₅O₂, with the one at its top, and the neutral one of a bare O vacancy. None under −4 was tried, and those over +4 only for some impurities and added protons. The defect's own images are removed by that model too, with static permittivities, and its cell is lined up with the clean stack at the far atoms. Each binding energy is calculated as a difference from the same line in a gas, and put on an absolute scale by the measured Si 2p at 107.3 eV in SiH₄ (as given in Ozaki, arXiv:1607.05544, 2016). A shift uses no measured value. The valence edge of amorphous Hf₀.₅Zr₀.₅O₂ is its bulk's, at the layer's middle in the clean stack, in each functional's own bands, and a crystal's includes spin–orbit coupling. Its distance from this cell's last filled level is our DFT code's, with r²SCAN's for PBEsol. A measurement from the Fermi level is higher by that level's height over the edge. Against measurements, this study's HSE06 values (r²SCAN's at metals) were off on average by 0.32 eV (28.4%) in 55 shifts of atoms at interfaces or defects (with the right sign in 50 of the 51 of 0.3 eV or more), 0.33 eV (12.1%) in 16 shifts between layers (with the right sign in 16 of the 16 of 0.3 eV or more) and 0.42 eV (42% of a typical shift of 1 eV) in 38 lines counted from another element's or from a metal's Fermi level. Our marks are 25% with nine right signs in ten for each of the first two groups, and 0.5 eV for the third. By those, the first misses. Without GeO₂'s values, whose miss led us to change Ge's PAW file, the first group was 0.29 eV (26.6%) off, and the first misses. 49 more measured values have no calculated one. A measured peak's assignment to a bonding is itself often inferred, and some were measured on another shell, as Ga's and Ge's 3d. Of the shifts in the first two groups, Si's 36 were 0.20 eV (10.8%) off. As a test of the frozen core, HSE06's shifts between gas molecules were set against all-electron ΔSCF in PySCF: Si 2p was, on average over 5 shifts, 0.26 eV (12%) too large. Each value is one atom's, in one small model, and atoms of one bonding differ by a few tenths of an eV in a glass. The core is frozen but for the hole."}], "members": [{"member": "0%: a vacancy of O (built at O196), 3.1 Å into the amorphous SiO₂ from interface 1: Si134, 1.4 Å from the defect's centre, with bonds to three O and one Si", "HSE06": -0.75, "r²SCAN": -0.8, "PBEsol": -0.69}, {"member": "0%: a vacancy of O (built at O196), 3.1 Å into the amorphous SiO₂ from interface 1: Si155, 1.4 Å from the defect's centre, with bonds to three O and one Si", "HSE06": -0.57, "r²SCAN": -0.64, "PBEsol": -0.56}, {"member": "100%: a vacancy of O (built at O196), 3.1 Å into the amorphous SiO₂ from interface 1: Si134, 1.4 Å from the defect's centre, with bonds to three O and one Si", "HSE06": -0.74, "r²SCAN": -0.79, "PBEsol": -0.68}, {"member": "100%: a vacancy of O (built at O196), 3.1 Å into the amorphous SiO₂ from interface 1: Si155, 1.4 Å from the defect's centre, with bonds to three O and one Si", "HSE06": -0.58, "r²SCAN": -0.65, "PBEsol": -0.57}, {"member": "50%: a vacancy of O (built at O196), 3.1 Å into the amorphous SiO₂ from interface 1: Si134, 1.4 Å from the defect's centre, with bonds to three O and one Si", "HSE06": -0.74, "r²SCAN": -0.79, "PBEsol": -0.68}, {"member": "50%: a vacancy of O (built at O196), 3.1 Å into the amorphous SiO₂ from interface 1: Si155, 1.4 Å from the defect's centre, with bonds to three O and one Si", "HSE06": -0.58, "r²SCAN": -0.64, "PBEsol": -0.57}], "agreement": {"margin": 0.1, "all methods": {"on_each_member's_sign": {"agree": 6, "disagree": 0}, "on_each_pair's_order": {"agree": 9, "disagree": 0, "too_close_to_tell": 6}}, "r²SCAN against HSE06": {"on_each_member's_sign": {"agree": 6, "disagree": 0}, "on_each_pair's_order": {"agree": 9, "disagree": 0, "too_close_to_tell": 6}, "mean_difference": -0.0583, "mean_absolute_difference_as_percent_of_the_mean_size": 8.8, "mean_absolute_difference_in_changes_between_members_as_percent_of_their_mean_size": 11.0}, "PBEsol against HSE06": {"on_each_member's_sign": {"agree": 6, "disagree": 0}, "on_each_pair's_order": {"agree": 9, "disagree": 0, "too_close_to_tell": 6}, "mean_difference": 0.035, "mean_absolute_difference_as_percent_of_the_mean_size": 5.3, "mean_absolute_difference_in_changes_between_members_as_percent_of_their_mean_size": 29.2}}}, {"quantity": "the change that the defect makes in an atom's Si 2p binding energy, in eV, with the defect in charge +2", "methods_and_checks": [{"for": ["0%: a vacancy of O (built at O196), 3.1 Å into the amorphous SiO₂ from interface 1: Si134, 2.2 Å from the defect's centre, with bonds to four O", "0%: a vacancy of O (built at O196), 3.1 Å into the amorphous SiO₂ from interface 1: Si155, 2.2 Å from the defect's centre, with bonds to three O"], "about": "XPS binding energies by ΔSCF in VASP 6.6.1, with plane waves to 420 eV and PAW potentials, in the screened hybrid HSE06, the meta-GGA r²SCAN and the GGA PBEsol, each self-consistent. A binding energy is the total energy with one core electron taken from one atom, less the ground state's, with the atoms held. The valence electrons relax about the hole. The hole is spherical and has no spin, and the other core electrons are frozen, so there are no multiplets, spin–orbit splittings, satellites or widths. The structures were relaxed beforehand in our DFT code's HSE06. The runs have the one k-point (¼, ¼, ¼). The electron leaves the cell, and the hole's periodic images are removed by this study's own solution of Komsa and Pasquarello's model, with the layers' calculated optical permittivities. That leaves a lone hole at its nearest interface, with the thick layer on each side going on for ever, and with any layer of under 8.5 Å between them as it is. No layer has free carriers. The defect has the lowest form that a search found near its site, from starts that were built by rule or proposed by learned potentials. It's named as it was built, and its bonds show what it became. Only a few of the added and near atoms have a hole. Most near ones were picked for a bond to an added atom or for the largest change of their potential in our DFT code, so they aren't typical. Each charge has the spin that a search for lower electronic states found in our DFT code, and keeps it with the hole. Of the charges that stayed at the defect, those given are up to three that HSE06 has lowest as the Fermi level crosses the gap of amorphous HfO₂, with the one at its top, and the neutral one of a bare O vacancy. None under −4 was tried, and those over +4 only for some impurities and added protons. The defect's own images are removed by that model too, with static permittivities, and its cell is lined up with the clean stack at the far atoms. Each binding energy is calculated as a difference from the same line in a gas, and put on an absolute scale by the measured Si 2p at 107.3 eV in SiH₄ (as given in Ozaki, arXiv:1607.05544, 2016). A shift uses no measured value. The valence edge of amorphous HfO₂ is its bulk's, at the layer's middle in the clean stack, in each functional's own bands, and a crystal's includes spin–orbit coupling. Its distance from this cell's last filled level is our DFT code's, with r²SCAN's for PBEsol. A measurement from the Fermi level is higher by that level's height over the edge. Against measurements, this study's HSE06 values (r²SCAN's at metals) were off on average by 0.32 eV (28.4%) in 55 shifts of atoms at interfaces or defects (with the right sign in 50 of the 51 of 0.3 eV or more), 0.33 eV (12.1%) in 16 shifts between layers (with the right sign in 16 of the 16 of 0.3 eV or more) and 0.42 eV (42% of a typical shift of 1 eV) in 38 lines counted from another element's or from a metal's Fermi level. Our marks are 25% with nine right signs in ten for each of the first two groups, and 0.5 eV for the third. By those, the first misses. Without GeO₂'s values, whose miss led us to change Ge's PAW file, the first group was 0.29 eV (26.6%) off, and the first misses. 49 more measured values have no calculated one. A measured peak's assignment to a bonding is itself often inferred, and some were measured on another shell, as Ga's and Ge's 3d. Of the shifts in the first two groups, Si's 36 were 0.20 eV (10.8%) off. As a test of the frozen core, HSE06's shifts between gas molecules were set against all-electron ΔSCF in PySCF: Si 2p was, on average over 5 shifts, 0.26 eV (12%) too large. Each value is one atom's, in one small model, and atoms of one bonding differ by a few tenths of an eV in a glass. The core is frozen but for the hole."}, {"for": ["100%: a vacancy of O (built at O196), 3.1 Å into the amorphous SiO₂ from interface 1: Si134, 2.2 Å from the defect's centre, with bonds to four O", "100%: a vacancy of O (built at O196), 3.1 Å into the amorphous SiO₂ from interface 1: Si155, 2.2 Å from the defect's centre, with bonds to three O"], "about": "XPS binding energies by ΔSCF in VASP 6.6.1, with plane waves to 420 eV and PAW potentials, in the screened hybrid HSE06, the meta-GGA r²SCAN and the GGA PBEsol, each self-consistent. A binding energy is the total energy with one core electron taken from one atom, less the ground state's, with the atoms held. The valence electrons relax about the hole. The hole is spherical and has no spin, and the other core electrons are frozen, so there are no multiplets, spin–orbit splittings, satellites or widths. The structures were relaxed beforehand in our DFT code's HSE06. The runs have the one k-point (¼, ¼, ¼). The electron leaves the cell, and the hole's periodic images are removed by this study's own solution of Komsa and Pasquarello's model, with the layers' calculated optical permittivities. That leaves a lone hole at its nearest interface, with the thick layer on each side going on for ever, and with any layer of under 8.5 Å between them as it is. No layer has free carriers. The defect has the lowest form that a search found near its site, from starts that were built by rule or proposed by learned potentials. It's named as it was built, and its bonds show what it became. Only a few of the added and near atoms have a hole. Most near ones were picked for a bond to an added atom or for the largest change of their potential in our DFT code, so they aren't typical. Each charge has the spin that a search for lower electronic states found in our DFT code, and keeps it with the hole. Of the charges that stayed at the defect, those given are up to three that HSE06 has lowest as the Fermi level crosses the gap of amorphous ZrO₂, with the one at its top, and the neutral one of a bare O vacancy. None under −4 was tried, and those over +4 only for some impurities and added protons. The defect's own images are removed by that model too, with static permittivities, and its cell is lined up with the clean stack at the far atoms. Each binding energy is calculated as a difference from the same line in a gas, and put on an absolute scale by the measured Si 2p at 107.3 eV in SiH₄ (as given in Ozaki, arXiv:1607.05544, 2016). A shift uses no measured value. The valence edge of amorphous ZrO₂ is its bulk's, at the layer's middle in the clean stack, in each functional's own bands, and a crystal's includes spin–orbit coupling. Its distance from this cell's last filled level is our DFT code's, with r²SCAN's for PBEsol. A measurement from the Fermi level is higher by that level's height over the edge. Against measurements, this study's HSE06 values (r²SCAN's at metals) were off on average by 0.32 eV (28.4%) in 55 shifts of atoms at interfaces or defects (with the right sign in 50 of the 51 of 0.3 eV or more), 0.33 eV (12.1%) in 16 shifts between layers (with the right sign in 16 of the 16 of 0.3 eV or more) and 0.42 eV (42% of a typical shift of 1 eV) in 38 lines counted from another element's or from a metal's Fermi level. Our marks are 25% with nine right signs in ten for each of the first two groups, and 0.5 eV for the third. By those, the first misses. Without GeO₂'s values, whose miss led us to change Ge's PAW file, the first group was 0.29 eV (26.6%) off, and the first misses. 49 more measured values have no calculated one. A measured peak's assignment to a bonding is itself often inferred, and some were measured on another shell, as Ga's and Ge's 3d. Of the shifts in the first two groups, Si's 36 were 0.20 eV (10.8%) off. As a test of the frozen core, HSE06's shifts between gas molecules were set against all-electron ΔSCF in PySCF: Si 2p was, on average over 5 shifts, 0.26 eV (12%) too large. Each value is one atom's, in one small model, and atoms of one bonding differ by a few tenths of an eV in a glass. The core is frozen but for the hole."}, {"for": ["50%: a vacancy of O (built at O196), 3.1 Å into the amorphous SiO₂ from interface 1: Si134, 2.1 Å from the defect's centre, with bonds to four O", "50%: a vacancy of O (built at O196), 3.1 Å into the amorphous SiO₂ from interface 1: Si155, 2.0 Å from the defect's centre, with bonds to three O"], "about": "XPS binding energies by ΔSCF in VASP 6.6.1, with plane waves to 420 eV and PAW potentials, in the screened hybrid HSE06, the meta-GGA r²SCAN and the GGA PBEsol, each self-consistent. A binding energy is the total energy with one core electron taken from one atom, less the ground state's, with the atoms held. The valence electrons relax about the hole. The hole is spherical and has no spin, and the other core electrons are frozen, so there are no multiplets, spin–orbit splittings, satellites or widths. The structures were relaxed beforehand in our DFT code's HSE06. The runs have the one k-point (¼, ¼, ¼). The electron leaves the cell, and the hole's periodic images are removed by this study's own solution of Komsa and Pasquarello's model, with the layers' calculated optical permittivities. That leaves a lone hole at its nearest interface, with the thick layer on each side going on for ever, and with any layer of under 8.5 Å between them as it is. No layer has free carriers. The defect has the lowest form that a search found near its site, from starts that were built by rule or proposed by learned potentials. It's named as it was built, and its bonds show what it became. Only a few of the added and near atoms have a hole. Most near ones were picked for a bond to an added atom or for the largest change of their potential in our DFT code, so they aren't typical. Each charge has the spin that a search for lower electronic states found in our DFT code, and keeps it with the hole. Of the charges that stayed at the defect, those given are up to three that HSE06 has lowest as the Fermi level crosses the gap of amorphous Hf₀.₅Zr₀.₅O₂, with the one at its top, and the neutral one of a bare O vacancy. None under −4 was tried, and those over +4 only for some impurities and added protons. The defect's own images are removed by that model too, with static permittivities, and its cell is lined up with the clean stack at the far atoms. Each binding energy is calculated as a difference from the same line in a gas, and put on an absolute scale by the measured Si 2p at 107.3 eV in SiH₄ (as given in Ozaki, arXiv:1607.05544, 2016). A shift uses no measured value. The valence edge of amorphous Hf₀.₅Zr₀.₅O₂ is its bulk's, at the layer's middle in the clean stack, in each functional's own bands, and a crystal's includes spin–orbit coupling. Its distance from this cell's last filled level is our DFT code's, with r²SCAN's for PBEsol. A measurement from the Fermi level is higher by that level's height over the edge. Against measurements, this study's HSE06 values (r²SCAN's at metals) were off on average by 0.32 eV (28.4%) in 55 shifts of atoms at interfaces or defects (with the right sign in 50 of the 51 of 0.3 eV or more), 0.33 eV (12.1%) in 16 shifts between layers (with the right sign in 16 of the 16 of 0.3 eV or more) and 0.42 eV (42% of a typical shift of 1 eV) in 38 lines counted from another element's or from a metal's Fermi level. Our marks are 25% with nine right signs in ten for each of the first two groups, and 0.5 eV for the third. By those, the first misses. Without GeO₂'s values, whose miss led us to change Ge's PAW file, the first group was 0.29 eV (26.6%) off, and the first misses. 49 more measured values have no calculated one. A measured peak's assignment to a bonding is itself often inferred, and some were measured on another shell, as Ga's and Ge's 3d. Of the shifts in the first two groups, Si's 36 were 0.20 eV (10.8%) off. As a test of the frozen core, HSE06's shifts between gas molecules were set against all-electron ΔSCF in PySCF: Si 2p was, on average over 5 shifts, 0.26 eV (12%) too large. Each value is one atom's, in one small model, and atoms of one bonding differ by a few tenths of an eV in a glass. The core is frozen but for the hole."}], "members": [{"member": "0%: a vacancy of O (built at O196), 3.1 Å into the amorphous SiO₂ from interface 1: Si134, 2.2 Å from the defect's centre, with bonds to four O", "note": "With the defect in charge +2, 7 bonds beyond the defect's own atoms have formed or broken, so the changes include a rearrangement of the stack.", "HSE06": 0.43, "r²SCAN": 0.4, "PBEsol": 0.37}, {"member": "0%: a vacancy of O (built at O196), 3.1 Å into the amorphous SiO₂ from interface 1: Si155, 2.2 Å from the defect's centre, with bonds to three O", "note": "With the defect in charge +2, 7 bonds beyond the defect's own atoms have formed or broken, so the changes include a rearrangement of the stack.", "HSE06": 2.13, "r²SCAN": 2.01, "PBEsol": 1.9}, {"member": "100%: a vacancy of O (built at O196), 3.1 Å into the amorphous SiO₂ from interface 1: Si134, 2.2 Å from the defect's centre, with bonds to four O", "HSE06": 0.4, "r²SCAN": 0.37, "PBEsol": 0.34}, {"member": "100%: a vacancy of O (built at O196), 3.1 Å into the amorphous SiO₂ from interface 1: Si155, 2.2 Å from the defect's centre, with bonds to three O", "HSE06": 2.12, "r²SCAN": 1.99, "PBEsol": 1.87}, {"member": "50%: a vacancy of O (built at O196), 3.1 Å into the amorphous SiO₂ from interface 1: Si134, 2.1 Å from the defect's centre, with bonds to four O", "note": "With the defect in charge +2, 6 bonds beyond the defect's own atoms have formed or broken, so the changes include a rearrangement of the stack."}, {"member": "50%: a vacancy of O (built at O196), 3.1 Å into the amorphous SiO₂ from interface 1: Si155, 2.0 Å from the defect's centre, with bonds to three O", "note": "With the defect in charge +2, 6 bonds beyond the defect's own atoms have formed or broken, so the changes include a rearrangement of the stack."}]}]}